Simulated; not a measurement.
{"formula": "Au2Zn2Al", "space_group": "Cmc2_1", "property": "electric field gradients and quadrupole couplings", "method": {"name": "r²SCAN", "program": "dft", "known_error": "These runs use's own PAW data, which differ from the ground state's."}, "notes": ["The gradients are for atoms at rest. Vzz is the tensor's principal value of largest size. A coupling is the size of eQVzz/h, for the isotope's tabulated quadrupole moment Q (Stone, IAEA, INDC(NDS)-0833, 2021). A site's number counts its element's sites in the structure's order.", "Spin–orbit coupling is left out, which can move the gradients at and beside Au. In our tests it moved some heavy elements' by next to nothing, and Bi's in Bi₂Se₃ by over half."], "caution": "Some of these results are doubtful; see the notes after them.", "structure": {"cell": {"a": 4.306, "b": 13.777, "c": 5.515}, "sites": [["Au", "4a", 0, 0.0471, 0], ["Au", "4a", 0, 0.2716, 0.0356], ["Zn", "4a", 0, 0.3379, 0.5548], ["Zn", "4a", 0, 0.4556, 0.1735], ["Al", "4a", 0, 0.1392, 0.4134]], "relaxed_in": "r²SCAN", "starting_structure": "a calculated one from the Alexandria database"}, "values": {"sites": {"Au1": {"Vzz_1e21_V_per_m2": 10.5, "asymmetry": 0.15, "Vzz_axis": "at 44° to its shortest bond (to Al)", "isotope": "197Au", "quadrupole_coupling_size_MHz": 139, "highest_NQR_line_MHz": 69.7}, "Au2": {"Vzz_1e21_V_per_m2": 22.9, "asymmetry": 0.28, "Vzz_axis": "at 80° to its shortest bond (to Al)", "isotope": "197Au", "quadrupole_coupling_size_MHz": 303, "highest_NQR_line_MHz": 154}, "Zn1": {"Vzz_1e21_V_per_m2": 6.13, "asymmetry": 0.46, "isotope": "67Zn", "quadrupole_coupling_size_MHz": 18.1, "highest_NQR_line_MHz": 5.23}, "Zn2": {"Vzz_1e21_V_per_m2": 2.02, "asymmetry": 0.51, "isotope": "67Zn", "quadrupole_coupling_size_MHz": 5.96, "highest_NQR_line_MHz": 1.71}, "Al": {"Vzz_1e21_V_per_m2": 1.65, "asymmetry": 0.49, "isotope": "27Al", "quadrupole_coupling_size_MHz": 5.84, "highest_NQR_line_MHz": 1.68}}}, "ground_state": {"method": "r²SCAN", "program": "dft", "energy_above_hull_meV_per_atom": 46, "magnetic_order": "none"}, "notes_on_the_results": {"notes": ["By Löwdin's projections in the DFT code, Au1's d orbitals hold 9.69 electrons, and dxy + dx²−y² − (dxz + dyz)/2 − dz² is −0.02, with z along the axis of Vzz; Au2's d orbitals hold 9.69 electrons, and dxy + dx²−y² − (dxz + dyz)/2 − dz² is −0.08, with z along the axis of Vzz. These counts move charge from anions to cations, so they compare only between sites with like neighbours, and to about 0.03 electron. A positive imbalance makes Vzz more positive, but uneven p orbitals, which aren't counted, often outweigh it.", "The gradient at Au1 and Au2 is less sure than the known error says. Those of linear gold(I) were 11 to 38% too small, and those of square-planar gold(III) up to 1.9 mm/s off, most of all where the measured one is near zero.", "At Zn1, Zn2 and Al, a coarser mesh of k-points may change the gradient by up to a quarter, or by 0.04 × 10²¹ V/m² where it is small.", "The remaining notes are on the crystal's structure and ground state.", "The crystal lies 46 meV per atom above another structure of this formula, one from our own calculations in space group P2_1/m."]}, "run_times": {"this_property": ["r²SCAN single point with electric field gradients (10 atoms, 2,700 k-points): 4.8 min on 4 vCPUs (Intel Xeon).", "r²SCAN single point with electric field gradients on a coarser k-mesh as a check (10 atoms, 1,200 k-points): 2.2 min on 4 vCPUs (Intel Xeon).", "r²SCAN single point (10 atoms, 576 k-points): 78 s on 4 vCPUs (AMD EPYC).", "Together these used 34 vCPU-minutes."]}}